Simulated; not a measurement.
{"material": "amorphous As₄₉Ge₁₉S₃₂", "nominal_atomic_percent": {"As": 49.0, "Ge": 19.0, "S": 32.0}, "how_its_cells_were_made": "A learned potential (a NEP) cooled 6 melts of about 100 atoms (starting temperature 1200 K) at 0.7 K/ps, under 0.3 GPa, and another, PET-MAD, annealed them. VASP, in r²SCAN+rVV10 without spin, then relaxed each glass's atoms and volume at 0 K. The melts were cooled under a load, which was chosen to bring six trial glasses near their measured densities. So fast a quench leaves more disorder than a real glass has, and the composition may really crystallise or unmix.", "cell": "Number 2 of 6. One cell's values scatter about the glass's.", "atoms_in_the_cell": {"As": 50, "Ge": 19, "S": 33}, "structure": {"method": "A learned potential's quench, last relaxed in r²SCAN+rVV10 by our DFT code.", "cubic_cell_side_angstrom": 13.896, "positions_angstrom": {"As": [[11.15, 4.8, 4.05], [6.95, 10.63, 0.44], [8.58, 12.36, 0.91], [10.94, 13.5, 9.49], [1.34, 12.95, 12.36], [0.31, 1.53, 4.67], [10.28, 10.66, 0.9], [11.75, 1.48, 5.1], [11.98, 12.05, 0.01], [9.13, 5.45, 11.45], [12.91, 13.0, 2.12], [3.0, 3.3, 9.04], [0.11, 3.03, 2.62], [2.67, 2.37, 12.55], [0.21, 1.02, 1.13], [11.04, 12.73, 7.15], [8.75, 0.61, 10.12], [2.58, 4.5, 11.21], [0.64, 10.79, 13.35], [6.99, 9.97, 4.2], [13.48, 5.47, 4.44], [11.72, 8.23, 10.44], [9.19, 10.99, 4.55], [9.67, 9.37, 9.47], [3.45, 6.95, 8.5], [8.54, 9.2, 11.77], [5.19, 2.46, 12.63], [5.43, 3.69, 9.26], [3.75, 9.67, 1.84], [7.24, 6.72, 8.83], [5.34, 5.58, 7.71], [10.12, 11.46, 10.71], [6.84, 9.01, 8.03], [6.88, 12.07, 8.29], [2.3, 13.68, 0.65], [5.08, 4.71, 11.49], [5.06, 11.71, 1.51], [7.52, 8.9, 2.07], [4.51, 9.21, 8.76], [5.97, 12.13, 3.78], [8.26, 12.96, 3.31], [7.17, 0.68, 8.17], [12.13, 3.88, 13.87], [5.37, 7.84, 1.4], [11.56, 2.69, 2.86], [7.78, 12.22, 10.64], [3.08, 1.18, 10.4], [1.15, 11.7, 1.76], [10.33, 7.49, 12.33], [12.81, 7.84, 4.94]], "Ge": [[11.64, 6.23, 9.01], [0.09, 11.35, 7.57], [7.21, 2.78, 1.65], [13.35, 0.7, 12.65], [8.75, 12.2, 6.69], [13.05, 4.37, 11.55], [11.2, 6.26, 2.16], [9.74, 4.4, 13.62], [4.46, 1.63, 3.7], [6.8, 3.68, 4.88], [2.82, 12.67, 9.31], [2.7, 12.61, 5.65], [2.01, 9.04, 5.89], [5.2, 4.84, 3.25], [6.02, 8.12, 5.72], [3.0, 9.9, 13.37], [8.5, 6.07, 6.87], [13.35, 4.27, 6.58], [4.84, 8.95, 11.18]], "S": [[3.37, 3.52, 3.22], [3.11, 7.94, 12.22], [8.46, 0.53, 6.32], [2.76, 6.99, 6.3], [1.09, 9.39, 7.88], [3.03, 13.78, 3.7], [1.12, 2.77, 6.33], [10.69, 6.57, 7.01], [3.49, 13.78, 7.29], [0.79, 8.82, 4.05], [13.64, 2.15, 10.99], [5.47, 1.99, 5.62], [7.96, 6.99, 4.95], [12.76, 5.98, 0.58], [5.76, 1.06, 1.91], [11.52, 2.98, 6.76], [4.52, 11.0, 12.06], [6.7, 7.84, 11.87], [10.79, 4.45, 10.25], [8.38, 2.9, 3.51], [11.22, 0.1, 12.92], [5.22, 0.85, 10.99], [6.08, 4.64, 1.2], [0.5, 12.26, 5.56], [8.59, 2.42, 13.85], [3.67, 10.54, 5.48], [11.9, 10.66, 7.52], [11.52, 8.29, 3.1], [9.16, 5.99, 1.2], [8.13, 3.85, 6.67], [4.49, 6.94, 3.32], [0.45, 12.78, 9.18], [13.7, 5.47, 8.47]]}}, "density": {"method": "The volume that VASP's r²SCAN+rVV10 gave after the learned potential's quench.", "known_error": "It was about 4% under the measured density in 32 chalcogenide glasses and films.", "g_per_cm3": 3.83}, "thermal_conductivity": {"method": "Calculated by the harmonic theory of Allen and Feldman, in r²SCAN+rVV10 without spin, by our plane-wave PAW DFT code. That relaxed the cell's atoms again at its volume, to 0.003 eV/Å, and found its force constants by perturbation theory, at 300 eV and Γ. They were interpolated to 4×4×4 wavevectors, with the long-ranged forces of the Born charges. A mode's diffusivity sums its couplings to the others by the heat flux, and we gave that sum's delta function a Gaussian's standard deviation of 0.55 meV, which is four spacings of the lower half of the modes. The modes have Bose–Einstein statistics, and the structure is frozen at every temperature. Anharmonicity, the long free paths of sound waves, any electrons' heat and a film's interfaces are left out.", "known_error": "It usually reads low, and it failed its check on changes. For about 35 chalcogenide glasses and films at room temperature, it gave a median of about 0.75 of the measured value, and 0.6 to 1.15 for eight in ten. Most bulk selenides read about 0.7, as did Ge₂Sb₂Te₅, the best-measured film, while one laboratory's films and two Te-rich glasses mostly read high. It followed the changes among bulk Ge–Ga–Se glasses, but among like tellurides it did worse than assuming none. Other temperatures are unchecked, and many such glasses soften or crystallise below 600 K.", "at_300_k_w_per_m_k": 0.155, "along_x_y_and_z_at_300_k_w_per_m_k": [0.145, 0.153, 0.166], "by_temperature_w_per_m_k": {"100 K": 0.132, "150 K": 0.144, "200 K": 0.15, "250 K": 0.153, "300 K": 0.155, "400 K": 0.157, "500 K": 0.158, "600 K": 0.158}}, "dielectric_response": {"method": "Perturbation theory in r²SCAN+rVV10 by our DFT code, on one shifted k-point, with the ions' part from the harmonic modes at Γ. One soft mode can dominate that part in a cell.", "known_error": "These weren't checked against measurements, and defect levels in a quenched cell's gap can inflate them. In 99 chalcogenide cells the electronic constant was a median 6% above that of a method in VASP, and the static one 9%. In this cell, the program warned that the k-points may be too few for this response.", "electronic_dielectric_constant": 8.97, "static_dielectric_constant": 11.6, "mean_born_charges_e": {"As": 0.16, "Ge": 2.41, "S": -1.64}}, "run_times": ["r²SCAN+rVV10 relaxation, perturbation theory with a field and Allen–Feldman sums in our DFT code (102 atoms): 876 s on 16 vCPUs (AMD EPYC)."]}